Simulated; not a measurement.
{"formula": "Mg2NbRh3", "space_group": "P4/mmm", "property": "orbital make-up of the electronic states", "method": {"name": "r²SCAN, with Löwdin's projections of the states", "program": "our DFT code", "known_error": "In our tests on 61 crystals, our DFT code and VASP agreed within 0.05 eV on a centre and 1 point on a share nine times in ten, but another choice of orbitals often changes a share by 10 to 60% of itself, and typically moves a centre by 0.1 eV, or by 0.3 for an early metal's d and 0.7 for a metal's p."}, "notes": ["Our DFT code projects the states on free atoms' orbitals, made orthogonal by Löwdin's method, and our own script averages over energy, so counts and shares are approximate.", "A shell's centre is the mean energy of the middle 80% of its filled states, over all its element's atoms, and its marks are the means around their 10% and 90% points. Its count includes its share of the bonds, so a formally empty shell has one too.", "Energies are from the Fermi level, and states are counted down to −12 eV, or −17 for Nb 4d. A shell may have gaps between its marks, so its centre is a mean and needn't be a level. Weight in a distant band can pull a mark far out, and the centre too.", "Densities of states are of both spins, and are converged to about 5%, except beside narrow peaks and in dips. Those at the Fermi level are averaged over about 0.1 eV, so beside a steep edge they take in its tail.", "The rest of the states lies in shells that aren't named, such as most elements' outer s, or in no orbital, as between the atoms. Most metals' empty p shells aren't projected on, so their neighbours' counts and shares take in part of that weight."], "values": {"filled_shells": {"Nb 4d": {"electrons_per_atom": 4.0, "centre_eV": -3.73, "lower_mark_eV": -5.3, "upper_mark_eV": -1.0}, "Rh 4d": {"electrons_per_atom": 8.6, "centre_eV": -2.82, "lower_mark_eV": -4.7, "upper_mark_eV": -1.2}}, "states_at_the_fermi_level_per_eV_per_atom": 0.33, "mean_states_per_eV_per_atom_in_ranges_from_the_fermi_level": {"−1.5 to 0 eV": 0.63, "−0.3 to 0 eV": 0.26, "0 to 0.3 eV": 0.63, "0 to 1.5 eV": 0.73}, "shares_at_the_fermi_level_percent": {"Rh 4d": 47, "Nb 4d": 33, "the rest": 19}, "states_at_the_fermi_level_per_eV_per_atom_of_its_element": {"Nb 4d": 0.66, "Rh 4d": 0.31}}, "structure": {"cell": {"a": 3.165, "c": 9.198}, "sites": [["Mg", "2g", 0, 0, 0.3427], ["Nb", "1a", 0, 0, 0], ["Rh", "1d", 0.5, 0.5, 0.5], ["Rh", "2h", 0.5, 0.5, 0.1591]], "relaxed_in": "r²SCAN", "starting_structure": "a calculated one from the Alexandria database"}, "ground_state": {"method": "r²SCAN", "program": "our DFT code", "energy_above_hull_meV_per_atom": 48, "magnetic_order": "none"}, "notes_on_the_results": {"notes": ["Within 1.5 eV of the Fermi level the density of states, per eV and atom and averaged over about 0.1 eV, is highest (1.22) at −1.20 eV. Within 1.5 eV of the Fermi level it is lowest (0.24) at −0.15 eV.", "The remaining notes are on the crystal's structure and ground state.", "The crystal lies 48 meV per atom above another structure of this formula, one built by analogy with a form of Mg₂Rh₃Bi, in space group P-3m1."]}, "run_times": {"this_property": ["Our DFT code, r²SCAN single point with density of states (6 atoms, 484 k-points, 3,087-point k-mesh for the density of states): 24 s on 4 vCPUs (Intel Xeon)."]}}